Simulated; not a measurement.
{"formula": "Rb4K2Fe2O5", "space_group": "C2/m", "property": "effective masses", "method": {"name": "r²SCAN+U without spin–orbit coupling or phonons, as the bare bands' conductivity masses, averaged over each edge's carriers at 300 K", "program": "The DFT code and BoltzTraP2 26.3.1"}, "notes": ["A carrier's mass is the harmonic mean over directions.", "The distance to the next band is the least at one k-point, among the states within 0.1 eV of the edge.", "The moments are held in their order, which a real crystal may have lost at 300 K. Another order, even of nearly the same energy, can halve or double a heavy mass.", "Values are capped at 50 mₑ. A heavier mass is only rough, and the interpolation's noise can make it far too light.", "These masses can depend strongly on the U, and with the same U two codes differed by a quarter in one of our tests. Real carriers in such a crystal may hop as small polarons, which are left out.", "The remaining notes are on the crystal's structure and ground state.", "In our tests on oxides, the gap in r²SCAN with a U missed measured ones by 0.5 eV on average, and was about as often too wide as too narrow.", "r²SCAN+U can choose the wrong magnetic order, or give one to a crystal that really has none."], "caution": "Some of these results are doubtful; see the notes after them.", "structure": {"cell": {"a": 6.903, "b": 11.776, "c": 6.854, "beta": 90.56}, "sites": [["Rb", "4g", 0, 0.2421, 0], ["Rb", "4i", 0.3336, 0, 0.6815], ["K", "4h", 0, 0.2213, 0.5], ["Fe", "4i", 0.1978, 0, 0.195], ["O", "2a", 0, 0, 0], ["O", "8j", 0.2048, 0.3626, 0.712]], "relaxed_in": "r²SCAN+U (U = 2.5 eV on Fe)", "starting_structure": "a calculated one from the Open Quantum Materials Database"}, "values": {"electron_mass_mₑ": 0.56, "electron_masses_by_direction_mₑ": {"along b": 0.51, "along [101]": 0.52, "along [10−1]": 0.68}, "electron_density_of_states_mass_mₑ": 0.56, "effective_density_of_conduction_states_at_300_K_per_cm3": 1e+19, "distance_to_the_next_conduction_band_of_its_spin_eV": 0.95, "hole_mass_mₑ": 45, "hole_masses_by_direction_mₑ": {"at 15° from the normal to the bc plane": 27, "along b": "over 50", "at 15° from c": "over 50"}, "hole_density_of_states_mass_mₑ": 17, "effective_density_of_valence_states_at_300_K_per_cm3": 1.7e+21, "distance_to_the_next_valence_band_of_its_spin_eV": 0.0}, "ground_state": {"method": "r²SCAN+U", "program": "dft", "energy_above_hull_meV_per_atom": 0, "magnetic_order": "antiferromagnetic"}, "notes_on_the_results": {"notes": ["Holes: 26.9 mₑ at 15° from the normal to the bc plane, 55 along b and 92 at 15° from c, with a harmonic mean of 45.4. Their density-of-states mass, with all bands and valleys, is 16.9 mₑ. At the edge's own wavevector, the next band of its spin lies 0.04 eV lower. Among the states within 0.1 eV of the edge, that vertical distance falls to zero.", "HSE06 puts a band edge in another valley, so the masses may differ from these.", "The magnetic cell is twice as large as the crystal's primitive cell. That folds the bands, so the next band can be the same one, brought from another wavevector."], "on_the_method": {"known_error": "We have no test on magnets or on bands as narrow as its holes', whose masses depend strongly on the functional and the U, and whose real carriers often hop as small polarons."}}, "run_times": {"this_property": ["r²SCAN+U single point with band energies, 6 runs (26 atoms, 64 k-points, spin-polarised): from 24 s (bands at 5 k-points) to 2.5 min (bands at 320 k-points) on 16 vCPUs (AMD EPYC), summing to 7.6 min.", "BoltzTraP2, band interpolation and Boltzmann transport (26 atoms, 14 bands, 300 irreducible k-points): 13 s on 4 vCPUs (AMD EPYC).", "Together these used 2.0 vCPU-hours."]}}